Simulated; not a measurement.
{"series": "Responses to fields and strains: AlN with n In on cation sites, in a cell of 48 formula units, with the dopants filling adjacent basal planes in turn, stress-free", "what_changes": "the number n", "about": "These values are gathered from the members' own records, and the series may have further members that aren't given here. A pair of members is compared in the methods that have both. The methods disagree on it if two put it in opposite orders, each by more than any stated margin, and it's otherwise too close to tell if one is within that margin. Signs are counted likewise. A percentage is null where the mean size is within the margin. Agreement between methods doesn't show that they're right.", "quantities": [{"quantity": "the wurtzite phase's static permittivity along c", "methods_and_checks": ["DFT, for one domain at 0 K, from structures that the learned potential PET-MAD proposed. Each functional has its own relaxations. Against measurements, the static permittivity of stress-free cells in r²SCAN+rVV10 had errors of −35 to +15% (9 values) in AlN and its alloys."], "members": [{"member": "n = 0 (Al48N48)", "r²SCAN+rVV10": 9.15, "r²SCAN": 9.17, "PBEsol": 9.79, "LDA": 9.53, "HSE06": 9.15}, {"member": "n = 4 (Al44In4N48)", "r²SCAN+rVV10": 9.4, "r²SCAN": 9.43, "PBEsol": 10.06, "LDA": 9.77, "HSE06": 9.35}, {"member": "n = 8 (Al40In8N48)", "r²SCAN+rVV10": 9.57, "r²SCAN": 9.61, "PBEsol": 10.28, "LDA": 9.97, "HSE06": 9.48}, {"member": "n = 12 (Al36In12N48)", "r²SCAN+rVV10": 9.73, "r²SCAN": 9.78, "PBEsol": 10.52, "LDA": 10.17, "HSE06": 9.56}], "agreement": {"margin": 0.05, "all methods": {"on_each_member's_sign": {"agree": 4, "disagree": 0}, "on_each_pair's_order": {"agree": 6, "disagree": 0}}, "r²SCAN against r²SCAN+rVV10": {"on_each_member's_sign": {"agree": 4, "disagree": 0}, "on_each_pair's_order": {"agree": 6, "disagree": 0}, "mean_difference": 0.035, "mean_absolute_difference_as_percent_of_the_mean_size": 0.4, "mean_absolute_difference_in_changes_between_members_as_percent_of_their_mean_size": 5.2}, "PBEsol against r²SCAN+rVV10": {"on_each_member's_sign": {"agree": 4, "disagree": 0}, "on_each_pair's_order": {"agree": 6, "disagree": 0}, "mean_difference": 0.7, "mean_absolute_difference_as_percent_of_the_mean_size": 7.4, "mean_absolute_difference_in_changes_between_members_as_percent_of_their_mean_size": 26.2}, "LDA against r²SCAN+rVV10": {"on_each_member's_sign": {"agree": 4, "disagree": 0}, "on_each_pair's_order": {"agree": 6, "disagree": 0}, "mean_difference": 0.397, "mean_absolute_difference_as_percent_of_the_mean_size": 4.2, "mean_absolute_difference_in_changes_between_members_as_percent_of_their_mean_size": 12.0}, "HSE06 against r²SCAN+rVV10": {"on_each_member's_sign": {"agree": 4, "disagree": 0}, "on_each_pair's_order": {"agree": 6, "disagree": 0}, "mean_difference": -0.0775, "mean_absolute_difference_as_percent_of_the_mean_size": 0.8, "mean_absolute_difference_in_changes_between_members_as_percent_of_their_mean_size": 28.8}}}, {"quantity": "the wurtzite phase's e33, in C/m²", "methods_and_checks": ["DFT, for one domain at 0 K, from structures that the learned potential PET-MAD proposed. Each functional has its own relaxations. Against measurements, the constants e of stress-free cells in r²SCAN+rVV10 had errors of −13 to +24% (14 values) in AlN and its alloys."], "members": [{"member": "n = 0 (Al48N48)", "r²SCAN+rVV10": 1.51, "r²SCAN": 1.46, "PBEsol": 1.59, "LDA": 1.64, "HSE06": 1.53}, {"member": "n = 4 (Al44In4N48)", "r²SCAN+rVV10": 1.42, "r²SCAN": 1.37, "PBEsol": 1.48, "LDA": 1.54, "HSE06": 1.43}, {"member": "n = 8 (Al40In8N48)", "r²SCAN+rVV10": 1.3, "r²SCAN": 1.25, "PBEsol": 1.35, "LDA": 1.41, "HSE06": 1.31}, {"member": "n = 12 (Al36In12N48)", "r²SCAN+rVV10": 1.17, "r²SCAN": 1.12, "PBEsol": 1.22, "LDA": 1.28, "HSE06": 1.2}], "agreement": {"margin": 0.015, "all methods": {"on_each_member's_sign": {"agree": 4, "disagree": 0}, "on_each_pair's_order": {"agree": 6, "disagree": 0}}, "r²SCAN against r²SCAN+rVV10": {"on_each_member's_sign": {"agree": 4, "disagree": 0}, "on_each_pair's_order": {"agree": 6, "disagree": 0}, "mean_difference": -0.05, "mean_absolute_difference_as_percent_of_the_mean_size": 3.7, "mean_absolute_difference_in_changes_between_members_as_percent_of_their_mean_size": 0.0}, "PBEsol against r²SCAN+rVV10": {"on_each_member's_sign": {"agree": 4, "disagree": 0}, "on_each_pair's_order": {"agree": 6, "disagree": 0}, "mean_difference": 0.06, "mean_absolute_difference_as_percent_of_the_mean_size": 4.4, "mean_absolute_difference_in_changes_between_members_as_percent_of_their_mean_size": 8.8}, "LDA against r²SCAN+rVV10": {"on_each_member's_sign": {"agree": 4, "disagree": 0}, "on_each_pair's_order": {"agree": 6, "disagree": 0}, "mean_difference": 0.117, "mean_absolute_difference_as_percent_of_the_mean_size": 8.7, "mean_absolute_difference_in_changes_between_members_as_percent_of_their_mean_size": 6.1}, "HSE06 against r²SCAN+rVV10": {"on_each_member's_sign": {"agree": 4, "disagree": 0}, "on_each_pair's_order": {"agree": 6, "disagree": 0}, "mean_difference": 0.0175, "mean_absolute_difference_as_percent_of_the_mean_size": 1.3, "mean_absolute_difference_in_changes_between_members_as_percent_of_their_mean_size": 6.1}}}, {"quantity": "the wurtzite phase's d33 with its plane clamped, in pm/V", "methods_and_checks": ["DFT, for one domain at 0 K, from structures that the learned potential PET-MAD proposed. Each functional has its own relaxations. Against measurements, the constants d of stress-free cells in r²SCAN+rVV10 had errors of −22 to +28% (9 values) in AlN and its alloys."], "members": [{"member": "n = 0 (Al48N48)", "r²SCAN+rVV10": 3.92, "r²SCAN": 3.81, "PBEsol": 4.48, "LDA": 4.43, "HSE06": 4.02}, {"member": "n = 4 (Al44In4N48)", "r²SCAN+rVV10": 3.78, "r²SCAN": 3.67, "PBEsol": 4.25, "LDA": 4.21, "HSE06": 3.85}, {"member": "n = 8 (Al40In8N48)", "r²SCAN+rVV10": 3.5, "r²SCAN": 3.4, "PBEsol": 3.92, "LDA": 3.88, "HSE06": 3.57}, {"member": "n = 12 (Al36In12N48)", "r²SCAN+rVV10": 3.12, "r²SCAN": 3.03, "PBEsol": 3.52, "LDA": 3.49, "HSE06": 3.23}], "agreement": {"margin": 0.05, "all methods": {"on_each_member's_sign": {"agree": 4, "disagree": 0}, "on_each_pair's_order": {"agree": 6, "disagree": 0}}, "r²SCAN against r²SCAN+rVV10": {"on_each_member's_sign": {"agree": 4, "disagree": 0}, "on_each_pair's_order": {"agree": 6, "disagree": 0}, "mean_difference": -0.103, "mean_absolute_difference_as_percent_of_the_mean_size": 2.9, "mean_absolute_difference_in_changes_between_members_as_percent_of_their_mean_size": 2.6}, "PBEsol against r²SCAN+rVV10": {"on_each_member's_sign": {"agree": 4, "disagree": 0}, "on_each_pair's_order": {"agree": 6, "disagree": 0}, "mean_difference": 0.463, "mean_absolute_difference_as_percent_of_the_mean_size": 12.9, "mean_absolute_difference_in_changes_between_members_as_percent_of_their_mean_size": 19.8}, "LDA against r²SCAN+rVV10": {"on_each_member's_sign": {"agree": 4, "disagree": 0}, "on_each_pair's_order": {"agree": 6, "disagree": 0}, "mean_difference": 0.422, "mean_absolute_difference_as_percent_of_the_mean_size": 11.8, "mean_absolute_difference_in_changes_between_members_as_percent_of_their_mean_size": 17.5}, "HSE06 against r²SCAN+rVV10": {"on_each_member's_sign": {"agree": 4, "disagree": 0}, "on_each_pair's_order": {"agree": 6, "disagree": 0}, "mean_difference": 0.0875, "mean_absolute_difference_as_percent_of_the_mean_size": 2.4, "mean_absolute_difference_in_changes_between_members_as_percent_of_their_mean_size": 5.6}}}, {"quantity": "the wurtzite phase's thickness coupling kt², in %", "methods_and_checks": ["DFT, for one domain at 0 K, from structures that the learned potential PET-MAD proposed. Each functional has its own relaxations. Against measurements, the coupling of stress-free cells in r²SCAN+rVV10 had errors of −4 to +94% (7 values) in AlN and its alloys."], "members": [{"member": "n = 0 (Al48N48)", "r²SCAN+rVV10": 6.8, "r²SCAN": 6.4, "PBEsol": 7.6, "LDA": 7.9, "HSE06": 7.1}, {"member": "n = 4 (Al44In4N48)", "r²SCAN+rVV10": 6.1, "r²SCAN": 5.7, "PBEsol": 6.6, "LDA": 7.0, "HSE06": 6.2}, {"member": "n = 8 (Al40In8N48)", "r²SCAN+rVV10": 5.1, "r²SCAN": 4.8, "PBEsol": 5.5, "LDA": 5.8, "HSE06": 5.3}, {"member": "n = 12 (Al36In12N48)", "r²SCAN+rVV10": 4.0, "r²SCAN": 3.8, "PBEsol": 4.4, "LDA": 4.7, "HSE06": 4.4}], "agreement": {"margin": 0.15, "all methods": {"on_each_member's_sign": {"agree": 4, "disagree": 0}, "on_each_pair's_order": {"agree": 6, "disagree": 0}}, "r²SCAN against r²SCAN+rVV10": {"on_each_member's_sign": {"agree": 4, "disagree": 0}, "on_each_pair's_order": {"agree": 6, "disagree": 0}, "mean_difference": -0.325, "mean_absolute_difference_as_percent_of_the_mean_size": 5.9, "mean_absolute_difference_in_changes_between_members_as_percent_of_their_mean_size": 7.4}, "PBEsol against r²SCAN+rVV10": {"on_each_member's_sign": {"agree": 4, "disagree": 0}, "on_each_pair's_order": {"agree": 6, "disagree": 0}, "mean_difference": 0.525, "mean_absolute_difference_as_percent_of_the_mean_size": 9.5, "mean_absolute_difference_in_changes_between_members_as_percent_of_their_mean_size": 13.8}, "LDA against r²SCAN+rVV10": {"on_each_member's_sign": {"agree": 4, "disagree": 0}, "on_each_pair's_order": {"agree": 6, "disagree": 0}, "mean_difference": 0.85, "mean_absolute_difference_as_percent_of_the_mean_size": 15.5, "mean_absolute_difference_in_changes_between_members_as_percent_of_their_mean_size": 14.9}, "HSE06 against r²SCAN+rVV10": {"on_each_member's_sign": {"agree": 4, "disagree": 0}, "on_each_pair's_order": {"agree": 6, "disagree": 0}, "mean_difference": 0.25, "mean_absolute_difference_as_percent_of_the_mean_size": 4.5, "mean_absolute_difference_in_changes_between_members_as_percent_of_their_mean_size": 10.6}}}, {"quantity": "the wurtzite phase's C33, in GPa", "methods_and_checks": ["DFT, for one domain at 0 K, from structures that the learned potential PET-MAD proposed. Each functional has its own relaxations. Against measurements, the stiffness of stress-free cells in r²SCAN+rVV10 had errors of −16 to +14% (19 values) in AlN and its alloys."], "members": [{"member": "n = 0 (Al48N48)", "r²SCAN+rVV10": 384.0, "r²SCAN": 384.0, "PBEsol": 354.0, "LDA": 371.0, "HSE06": 381.0}, {"member": "n = 4 (Al44In4N48)", "r²SCAN+rVV10": 375.0, "r²SCAN": 374.0, "PBEsol": 347.0, "LDA": 364.0, "HSE06": 372.0}, {"member": "n = 8 (Al40In8N48)", "r²SCAN+rVV10": 370.0, "r²SCAN": 368.0, "PBEsol": 344.0, "LDA": 362.0, "HSE06": 368.0}, {"member": "n = 12 (Al36In12N48)", "r²SCAN+rVV10": 374.0, "r²SCAN": 371.0, "PBEsol": 347.0, "LDA": 366.0, "HSE06": 372.0}], "agreement": {"margin": 1.5, "all methods": {"on_each_member's_sign": {"agree": 4, "disagree": 0}, "on_each_pair's_order": {"agree": 5, "disagree": 1}}, "r²SCAN against r²SCAN+rVV10": {"on_each_member's_sign": {"agree": 4, "disagree": 0}, "on_each_pair's_order": {"agree": 5, "disagree": 0, "too_close_to_tell": 1}, "mean_difference": -1.5, "mean_absolute_difference_as_percent_of_the_mean_size": 0.4, "mean_absolute_difference_in_changes_between_members_as_percent_of_their_mean_size": 23.3}, "PBEsol against r²SCAN+rVV10": {"on_each_member's_sign": {"agree": 4, "disagree": 0}, "on_each_pair's_order": {"agree": 5, "disagree": 0, "too_close_to_tell": 1}, "mean_difference": -27.8, "mean_absolute_difference_as_percent_of_the_mean_size": 7.4, "mean_absolute_difference_in_changes_between_members_as_percent_of_their_mean_size": 30.2}, "LDA against r²SCAN+rVV10": {"on_each_member's_sign": {"agree": 4, "disagree": 0}, "on_each_pair's_order": {"agree": 5, "disagree": 0, "too_close_to_tell": 1}, "mean_difference": -10.0, "mean_absolute_difference_as_percent_of_the_mean_size": 2.7, "mean_absolute_difference_in_changes_between_members_as_percent_of_their_mean_size": 41.9}, "HSE06 against r²SCAN+rVV10": {"on_each_member's_sign": {"agree": 4, "disagree": 0}, "on_each_pair's_order": {"agree": 5, "disagree": 0, "too_close_to_tell": 1}, "mean_difference": -2.5, "mean_absolute_difference_as_percent_of_the_mean_size": 0.7, "mean_absolute_difference_in_changes_between_members_as_percent_of_their_mean_size": 9.3}}}]}